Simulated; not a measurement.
{"subject": "Diffusion of one Au adatom at an A step (with a square microfacet) of Ag(111)", "series": ["Adatoms at an A step (with a square microfacet) of Ag(111), in which the adatom changes", "Au adatoms at an A step (with a square microfacet) of metals' close-packed faces, in which the substrate's metal changes"], "substrate": "The cell has Ag₈₀ and one adatom, in 11.53 × 11.89 Å at 90°, and is 24.9 Å high. It was cut from the fcc crystal (a = 4.077 Å in r²SCAN+rVV10), with close-packed rows along x, and its lowest 40 atoms are held. The slab is the vicinal (3 2 2) face, whose straight steps have no kinks and lie only four or five rows apart. The clean slab was relaxed in each semilocal method, also from one random shake, which found nothing lower by over 0.02 eV. No other reconstruction was tried, whatever the real face does.", "method": {"r²SCAN+rVV10": "Plane-wave PAW in the DFT code, with a cutoff of 450 eV (the middle of a smooth one), 3 × 3 k-points centred on Γ, Gaussian smearing of 0.15 eV extrapolated to zero, and a dipole correction. Sites and saddles were run without spin, unless a test of each found a lower magnetic state. Each site and saddle is converged to 0.03 eV/Å on DFT's own forces, and each saddle's DFT curvature along its path is negative or nearly zero, unless a doubt says otherwise. Forces had an SCF tolerance of 1e-6 eV an atom, which is looser than the default. Each energy had the default, and the program's search for lower electronic states.", "PBEsol": "Converged in the same way at its own lattice constant (-0.6%), with a cutoff of 420 eV. Its points began at r²SCAN+rVV10's, and it had no search of its own for other sites or paths.", "RPBE": "Converged in the same way at its own lattice constant (+3.3%), with a cutoff of 420 eV. Its points began at r²SCAN+rVV10's, and it had no search of its own for other sites or paths.", "search": "The learned potential PET-MAD-S v1.6.0, corrected to this case's 26 r²SCAN+rVV10 points, proposed the structures. From 19 unlike places it found 6 sites and traced 4 paths between sites, and 3 exchanges with one surface atom, of which DFT followed the lowest if it came within about 0.6 eV of the hops. Every energy here is DFT's, but which sites a saddle joins, and the stability of each point in other directions, rest on that corrected potential.", "left_out": "The energies have no zero-point or thermal part, and no spin–orbit coupling. The cell is neutral, and the surface has no defects but those named."}, "known_errors": ["Against 5 measured barriers along steps, r²SCAN+rVV10's median error is 35% (0.27 eV), and against 10 measured Ehrlich–Schwoebel barriers it is 0.15 eV (120% of their mean size), with 0.68 eV the worst. PBEsol's are 39% and 136%, and RPBE's 30% and 98%. Always guessing the median measured value would err by 18% and 0.05 eV (44%), so both miss our marks. It was noticed afterwards that one measured descent probably counts from a trap at the step's brink. Counted so, r²SCAN+rVV10's median error falls to 0.10 eV (85%), which still misses. Real steps have kinks, at which descent can be easier. On flat faces, mostly of metals, r²SCAN+rVV10's barriers have a median error of 26% against 87 measurements, which misses our mark of 20%.", "Against 26 measured adsorption energies of metal atoms, nearly all on metals, r²SCAN+rVV10's median error is 26% (0.53 eV; always guessing the measured median gives 15%), and it binds too strongly in 21. That misses our mark of 10%.", "A harder search from other starts, begun on another potential, was made for 7 random cases of this sort (1 slower one had not ended, and may do worse). It changed none of 27 barriers by over 0.03 eV, and 1 more had a value in only one of the searches. Rearranged structures are only met by chance, and it met one over 0.1 eV below the usual search's lowest in none of those cases.", "In 4 random cases at steps, one more layer with a finer k-mesh and more vacuum changed barriers by a mean of 0.02 eV (4% of their mean size) and at most 0.05 eV, and adsorption energies by a mean of 0.01 eV (1% or less of their mean size) and at most 0.01 eV. It changed one case's Ehrlich–Schwoebel barriers by more, from +0.09 to -0.06 eV by a hop, and from -0.07 to -0.16 by exchange. Wider terraces weren't tried. "], "meanings": "An adsorption energy is from the clean slab and the free atom, and is negative where the atom binds. The terrace's hop runs along the step, between the first and second rows behind the edge's own. A barrier for descending counts from the lowest site at the brink, or from the terrace's if the brink has none. An Ehrlich–Schwoebel barrier is the descent's saddle less that of the terrace's hop. In an exchange the adatom takes the place of an atom of the edge, and pushes it out to the step's foot. Exchange on the terrace and along the foot isn't covered, though on some (100) faces it is the terrace's easier move.", "energies_eV": {"barrier for hopping on the terrace": {"r²SCAN+rVV10": 0.08, "PBEsol": 0.089, "RPBE": 0.077}, "barrier for hopping along the step's foot": {"r²SCAN+rVV10": 0.356, "PBEsol": 0.39, "RPBE": 0.275}, "barrier for descending by a hop": {"r²SCAN+rVV10": 0.427, "PBEsol": 0.443, "RPBE": 0.292}, "Ehrlich–Schwoebel barrier, by a hop": {"r²SCAN+rVV10": 0.319, "PBEsol": 0.313, "RPBE": 0.141}, "barrier for descending by exchange": {"r²SCAN+rVV10": 0.199, "PBEsol": 0.27, "RPBE": 0.248}, "Ehrlich–Schwoebel barrier, by exchange": {"r²SCAN+rVV10": 0.091, "PBEsol": 0.141, "RPBE": 0.097}, "energy at the step's foot, from the terrace": {"r²SCAN+rVV10": -0.66, "PBEsol": -0.636, "RPBE": -0.388}, "adsorption energy at the step's foot": {"r²SCAN+rVV10": -3.748, "PBEsol": -3.599, "RPBE": -2.508}}, "agreement_between_methods": ["The barrier for hopping along the step's foot spans 0.115 eV among these 3 methods, or 34% of their mean size.", "The adsorption energy at the step's foot spans 1.240 eV among these 3 methods, or 38% of their mean size.", "Of descent by a hop and descent by exchange, descent by exchange is lower in r²SCAN+rVV10, PBEsol and RPBE.", "They agree on the sign of each energy that more than one of them gives."], "rates_per_second": {"about": "At 25, 100, 250 and 400 °C, for crossing one copy of that saddle from the site that its barrier counts from, by transition-state theory with no tunnelling or recrossing. Every method takes r²SCAN+rVV10's prefactors, which treat the adatom alone, on a held slab, as a quantum harmonic oscillator. The prefactors haven't been checked against measurements, and an error of 0.1 eV in a barrier changes a rate 49-fold at 25 °C and 5.6-fold at 400 °C.", "hopping on the terrace": {"prefactor": "1.1e12, 1.1e12, 1.1e12, 1.1e12 (from vibrations of 1.5, 1.6 and 3.2 THz at the site, and 2.1 and 3.2 THz across the saddle)", "note": "The barrier is under 3 kT from 25 °C in RPBE, and from 100 °C in r²SCAN+rVV10 and PBEsol. The motion is then no longer by separate hops, and the rate is only a scale.", "r²SCAN+rVV10": "5.1e10, 9.5e10, 1.9e11, 2.9e11", "PBEsol": "3.6e10, 7.2e10, 1.6e11, 2.5e11", "RPBE": "5.7e10, 1.0e11, 2.1e11, 3.0e11", "fastest_over_slowest": "1.6, 1.5, 1.3, 1.2"}, "hopping along the step's foot": {"prefactor": "2.2e12, 2.2e12, 2.2e12, 2.2e12 (from vibrations of 2.0, 2.4 and 2.8 THz at the site, and 2.0 and 3.1 THz across the saddle)", "r²SCAN+rVV10": "2.1e6, 3.4e7, 8.1e8, 4.7e9", "PBEsol": "5.6e5, 1.2e7, 3.8e8, 2.6e9", "RPBE": "4.9e7, 4.2e8, 4.9e9, 1.9e10", "fastest_over_slowest": "88, 36, 13, 7.3"}, "descending by a hop": {"prefactor": "1.2e12, 1.2e12, 1.2e12, 1.2e12 (from vibrations of 1.5, 1.6 and 3.2 THz at the site, and 2.1 and 3.2 THz across the saddle)", "r²SCAN+rVV10": "7.3e4, 2.1e6, 9.2e7, 7.6e8", "PBEsol": "3.9e4, 1.2e6, 6.5e7, 5.8e8", "RPBE": "1.4e7, 1.4e8, 1.8e9, 7.8e9", "fastest_over_slowest": "3.6e2, 1.1e2, 28, 14"}, "descending by exchange": {"prefactor": "1.1e12, 1.1e12, 1.1e12, 1.1e12 (assumed to be that for hopping on the terrace, so these rates may be tenfold off or more)", "r²SCAN+rVV10": "5.0e8, 2.4e9, 1.4e10, 3.7e10", "PBEsol": "3.1e7, 2.6e8, 2.9e9, 1.1e10", "RPBE": "7.4e7, 5.1e8, 4.7e9, 1.6e10", "fastest_over_slowest": "16, 9.1, 4.8, 3.4"}}, "sites_and_saddles_in_r²SCAN+rVV10": {"terrace site": {"nearest_neighbours_A": "2 Ag at 2.69, 1 Ag at 2.71", "distance_beyond_the_edge's_row_A": -4.13, "height_over_the_edge's_row_A": 2.15, "most_displaced_atom_of_the_slab": "Ag, by 0.07 Å", "adatom's_Bader_charge_e": -0.32, "adatom's_Hirshfeld_moment_muB": 0.0, "change_in_the_work_function_eV": 0.03, "atoms_around_the_adatom_A": "Au 0.00 0.00 0.00; Ag 1.49 0.37 -2.20; Ag -1.50 0.37 -2.20; Ag 0.00 -2.13 -1.67; Ag 0.00 2.77 -2.63; Ag 2.88 -2.08 -1.68; Ag -2.89 -2.08 -1.68"}, "saddle on the terrace": {"energy_over_the_terrace_site_eV": 0.08, "nearest_neighbours_A": "2 Ag at 2.64, 1 Ag at 3.04, 1 Ag at 3.11", "distance_beyond_the_edge's_row_A": -3.64, "height_over_the_edge's_row_A": 2.11, "most_displaced_atom_of_the_slab": "Ag, by 0.19 Å", "adatom's_Bader_charge_e": -0.32, "adatom's_Hirshfeld_moment_muB": 0.0, "change_in_the_work_function_eV": 0.03, "adatom's_rough_share_of_the_motion_along_the_path": 0.95, "atoms_around_the_adatom_A": "Au 0.00 0.00 0.00; Ag -0.77 0.91 -2.35; Ag 0.82 -1.73 -1.81; Ag -2.07 -1.52 -1.63; Ag 2.11 0.81 -2.13; Ag 0.73 3.27 -2.72; Ag -0.69 -4.05 -1.33; Ag -3.62 0.85 -2.24"}, "site at the brink": {"energy_over_the_terrace_site_eV": -0.028, "nearest_neighbours_A": "1 Ag at 2.69, 2 Ag at 2.70", "distance_beyond_the_edge's_row_A": -0.75, "height_over_the_edge's_row_A": 2.12, "most_displaced_atom_of_the_slab": "Ag, by 0.08 Å", "adatom's_Bader_charge_e": -0.33, "adatom's_Hirshfeld_moment_muB": 0.0, "change_in_the_work_function_eV": 0.11, "atoms_around_the_adatom_A": "Au 0.00 0.00 0.00; Ag -0.01 1.31 -2.35; Ag 1.48 -1.21 -1.90; Ag -1.49 -1.21 -1.90; Ag 2.88 1.26 -2.32; Ag -2.89 1.27 -2.32"}, "saddle of the descent by a hop": {"energy_over_the_terrace_site_eV": 0.399, "nearest_neighbours_A": "2 Ag at 2.62", "distance_beyond_the_edge's_row_A": 1.24, "height_over_the_edge's_row_A": 1.8, "most_displaced_atom_of_the_slab": "Ag, by 0.08 Å", "adatom's_Bader_charge_e": -0.34, "adatom's_Hirshfeld_moment_muB": 0.0, "change_in_the_work_function_eV": 0.27, "adatom's_rough_share_of_the_motion_along_the_path": 0.99, "atoms_around_the_adatom_A": "Au 0.00 0.00 0.00; Ag -1.51 0.84 -1.98; Ag 1.51 0.84 -1.98; Ag 0.00 3.26 -2.41; Ag 1.44 -1.36 -3.82; Ag -1.44 -1.36 -3.82"}, "saddle of the descent by exchange": {"energy_over_the_terrace_site_eV": 0.171, "nearest_neighbours_A": "1 Ag at 2.65, 1 Ag at 2.66, 1 Ag at 2.82, 1 Ag at 2.84", "distance_beyond_the_edge's_row_A": -0.68, "height_over_the_edge's_row_A": 1.53, "most_displaced_atom_of_the_slab": "Ag, by 1.34 Å, with its neighbours 1 Ag at 2.61, 1 Au at 2.65, 1 Ag at 2.69, 1 Ag at 2.91, 1 Ag at 3.01 Å", "adatom's_Bader_charge_e": -0.36, "adatom's_Hirshfeld_moment_muB": 0.0, "change_in_the_work_function_eV": 0.12, "adatom's_rough_share_of_the_motion_along_the_path": 0.33, "atoms_around_the_adatom_A": "Au 0.00 0.00 0.00; Ag -1.06 -2.10 -1.21; Ag 1.13 1.57 -1.83; Ag -1.78 1.38 -1.69; Ag 2.37 -0.91 -1.28; Ag -3.47 -0.92 -1.29; Ag 1.03 -0.74 -3.71; Ag -1.80 -0.75 -3.68"}, "site at the step's foot": {"energy_over_the_terrace_site_eV": -0.66, "nearest_neighbours_A": "1 Ag at 2.72, 1 Ag at 2.73, 2 Ag at 2.78, 1 Ag at 2.81", "distance_beyond_the_edge's_row_A": 2.42, "height_over_the_edge's_row_A": -0.1, "most_displaced_atom_of_the_slab": "Ag, by 0.11 Å", "adatom's_Bader_charge_e": -0.34, "adatom's_Hirshfeld_moment_muB": 0.0, "change_in_the_work_function_eV": 0.07, "atoms_around_the_adatom_A": "Au 0.00 0.00 0.00; Ag 1.52 0.17 -2.26; Ag -1.52 0.17 -2.26; Ag -1.46 2.35 -0.31; Ag 1.46 2.35 -0.31; Ag 0.00 -2.26 -1.67; Ag 0.00 2.64 -2.76; Ag 2.89 -2.27 -1.72; Ag -2.89 -2.27 -1.72"}, "saddle along the step's foot": {"energy_over_the_terrace_site_eV": -0.304, "nearest_neighbours_A": "1 Ag at 2.63, 1 Ag at 2.81, 1 Ag at 2.82, 1 Ag at 2.83", "distance_beyond_the_edge's_row_A": 3.01, "height_over_the_edge's_row_A": -0.13, "most_displaced_atom_of_the_slab": "Ag, by 0.24 Å", "adatom's_Bader_charge_e": -0.33, "adatom's_Hirshfeld_moment_muB": 0.0, "change_in_the_work_function_eV": 0.06, "adatom's_rough_share_of_the_motion_along_the_path": 0.84, "atoms_around_the_adatom_A": "Au 0.00 0.00 0.00; Ag 0.03 0.80 -2.50; Ag -1.42 -1.68 -1.75; Ag 1.46 -1.67 -1.75; Ag 0.02 2.80 -0.43; Ag -2.87 0.75 -2.27; Ag 2.92 0.75 -2.27; Ag -2.86 2.92 -0.45; Ag 2.91 2.92 -0.45"}}, "clean_surface": {"work_function_eV": {"r²SCAN+rVV10": 4.37, "PBEsol": 4.47, "RPBE": 4.13}}, "free_atom": {"moment_muB": {"r²SCAN+rVV10": 1.0, "PBEsol": 1.0, "RPBE": 1.0}}, "run_times": ["r²SCAN+rVV10 relaxation of a bulk metal in the DFT code (1 atoms): 8 s on 8 vCPUs (AMD EPYC).", "r²SCAN+rVV10 relaxation of a clean slab (80 atoms): 582 s on 16 vCPUs (AMD EPYC).", "search for sites and paths on the learned potential PET-MAD-S v1.6.0 (81 atoms): 281 s on 8 vCPUs (Intel Xeon).", "r²SCAN+rVV10 single points that steer the search in the DFT code, 4 runs (81 atoms): 10 to 19 s each on one H100.", "search for sites and paths on the learned potential PET-MAD-S v1.6.0, corrected to the DFT points so far, 3 runs (81 atoms): 272 to 683 s each on 8 vCPUs (AMD EPYC, Intel Xeon).", "r²SCAN+rVV10 points that settle a minimum, and its search for lower states, in the DFT code, 5 runs (81 atoms): 38 to 52 s each on one H100.", "r²SCAN+rVV10 points that settle a saddle, and its search for lower states, in the DFT code, 4 runs (81 atoms): 42 to 59 s each on one H100.", "r²SCAN+rVV10 single point of a clean slab, with the search for lower states, in the DFT code (80 atoms): 479 s on 16 vCPUs (AMD EPYC).", "r²SCAN+rVV10 states of a free atom in the DFT code (1 atoms): 21 s on 8 vCPUs (AMD EPYC).", "r²SCAN+rVV10 single points for the adatom's vibrations in the DFT code, 6 runs (81 atoms): 24 to 36 s each on one H100.", "PBEsol relaxation of a bulk metal in the DFT code (1 atoms): 8 s on 8 vCPUs (AMD EPYC).", "PBEsol relaxation of a clean slab, 2 runs (80 atoms): 45 to 281 s each on 16 vCPUs (AMD EPYC).", "PBEsol single point of a clean slab, with the search for lower states, in the DFT code (80 atoms): 314 s on 16 vCPUs (AMD EPYC).", "PBEsol states of a free atom in the DFT code (1 atoms): 10 s on 8 vCPUs (AMD EPYC).", "PBEsol points that settle a minimum, and its search for lower states, in the DFT code, 3 runs (81 atoms): 27 to 39 s each on one H100.", "PBEsol points that settle a saddle, and its search for lower states, in the DFT code, 4 runs (81 atoms): 36 to 49 s each on one H100.", "RPBE relaxation of a bulk metal in the DFT code (1 atoms): 8 s on 8 vCPUs (AMD EPYC).", "RPBE relaxation of a clean slab, 2 runs (80 atoms): 29 to 292 s each on 16 vCPUs (AMD EPYC).", "RPBE single point of a clean slab, with the search for lower states, in the DFT code (80 atoms): 360 s on 16 vCPUs (AMD EPYC).", "RPBE states of a free atom in the DFT code (1 atoms): 9 s on 8 vCPUs (AMD EPYC).", "RPBE points that settle a minimum, and its search for lower states, in the DFT code, 3 runs (81 atoms): 28 to 71 s each on one H100.", "RPBE points that settle a saddle, and its search for lower states, in the DFT code, 4 runs (81 atoms): 35 to 84 s each on one H100."]}